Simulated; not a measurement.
{"formula": "InAl2N3", "space_group": "Cmc2_1", "property": "phonon-limited carrier mobility", "of": {"carriers": "holes"}, "method": {"name": "Iterated Boltzmann equation with all phonons and electron–phonon matrix elements in PBEsol at the structure given, dipoles and quadrupoles included, on bands that our own script fitted to HSE06's, with spin–orbit coupling in the bands but not in the permittivities", "program": "ABINIT 10.8.3, and our DFT code for HSE06's bands", "known_error": "It leaves out defects, dopants and two-phonon scattering, and in our tests on ten mobilities it gave 0.7 to 3.2 times the measured value, and typically 1.7 times."}, "notes": ["The conductivity mass is the harmonic mean over three axes.", "Values without an axis are means over directions.", "The remaining notes are on the crystal's structure and ground state.", "The gap in r²SCAN is typically 20 to 30% too narrow, by our tests."], "caution": "Some of these results are doubtful; see the notes after them.", "structure": {"cell": {"a": 9.76, "b": 5.612, "c": 5.199}, "sites": [["In", "4a", 0, 0.178, 0], ["Al", "8b", 0.1717, 0.3368, 0.4945], ["N", "4a", 0, 0.2014, 0.5799], ["N", "8b", 0.185, 0.3514, 0.13]], "relaxed_in": "r²SCAN", "starting_structure": "a calculated one from the Materials Project"}, "values": {"drift_mobility_300K_cm2_per_V_s": 21, "drift_mobility_by_axis_300K_cm2_per_V_s": {"a": 17, "b": 18, "c": 28}, "weighted_mobility_300K_cm2_per_V_s": 63, "diffusion_coefficient_300K_cm2_per_s": 0.54, "momentum_relaxation_time_300K_fs": 24, "acoustic_branches_share_of_resistance_to_nearest_5_percent": null, "conductivity_mass_300K_in_electron_masses": 2.0, "conductivity_mass_by_axis_300K_in_electron_masses": {"a": 3.1, "b": 3.0, "c": 1.2}, "density_of_states_mass_of_all_valleys_300K_in_electron_masses": 2.1, "effective_density_of_states_300K_1e19_per_cm3": 7.5, "modelled_seebeck_coefficient_at_1e18_per_cm3_300K_microvolt_per_K": 590, "modelled_highest_power_factor_300K_microwatt_per_cm_K2": 16, "electronic_permittivity": 4.8, "static_permittivity": 9.5, "highest_phonon_energy_meV": 105}, "ground_state": {"method": "r²SCAN", "program": "our DFT code", "energy_above_hull_meV_per_atom": 7, "magnetic_order": "none"}, "notes_on_the_results": {"notes": ["Along at least one direction, the mobility isn't converged.", "In and Al are ordered here on sites with like surroundings, over which a real sample may mix them at random. The mobility is the ordered model's. Order can split the bands' edges, and scattering by disorder is left out, so the disordered alloy's may be several times lower.", "Of the holes, 85% lie in one valley at Γ and 15% in four valleys near k = (0.21, 0, 0.47) in the cell's reciprocal vectors (74 meV further from the gap). HSE06 can misplace one valley against another by 0.1 eV, which could change the mobility severalfold. The band nearest the gap holds 89% of the holes, and the next bands hold the rest. The valleys' places and number are PBEsol's.", "The acoustic phonons (the three lowest branches) cause about 30% of the resistance, as found by a run with them alone.", "The permittivities are PBEsol's, with its gap widened by 1.25 eV, as much as HSE06 widens it between PBEsol's edges. 1/ε∞ − 1/ε₀, together with the polar phonons' energy, sets how strongly those of long wavelength scatter. At shorter wavelengths the scattering keeps more of PBEsol's own screening.", "The Seebeck coefficient and the power factor are from a model with these carriers alone, in which the conductivity is a power of the energy, fitted to the Boltzmann equation's solution. The power factor is the highest within the doping that the model covers, at about 2 × 10²⁰ per cm³. The power factor is still rising there, but the model covers no higher doping. The model leaves out scattering by dopants, screening by their carriers, and phonon drag. In our tests on 19 samples of seven crystals, within the doping that it covers, it gave 0.3 to 1.4 times the measured Seebeck coefficients, and typically 0.8 times. It gave 1.2 to 6 times four measured power factors. Whether a crystal with so wide a gap can be doped that far isn't calculated.", "With PBEsol's own bands (conductivity mass 2.1 mₑ) and electronic permittivity (5.5), the mobility would be about 1.2 times as high. With a third as many wavevectors for the carriers, the mobility is 3% lower. That is for the mean. The coarser mesh gives 20 along a, 22 along b and 19 along c, so the mobility isn't converged in at least one direction. That coarser mesh, or one like it, gave the acoustic phonons' share and the values on PBEsol's own bands, which may be far off, so the share isn't among the values.", "The power factor's model takes all the valleys as one band. Where some lie a little further from the gap, as here, that can leave it too low, by as much as half."]}, "run_times": {"this_property": ["ABINIT, PBEsol search for band valleys with its ground state (12 atoms, bands with spin–orbit coupling): 61 min on 32 vCPUs (Intel Xeon).", "ABINIT, PBEsol DFPT electron–phonon coupling with its ground state and iterative Boltzmann mobilities (12 atoms, 3×3×3 q-mesh, k-meshes up to 16×16×16 near the band edge, bands with spin–orbit coupling): 8.5 h on 60 vCPUs (Intel Xeon)."]}}